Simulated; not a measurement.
{"formula": "PdZn8", "space_group": "I4/mmm", "property": "relaxed structure and formation energy", "method": {"name": "r²SCAN", "program": "dft", "known_error": "On alloys and other crystals with few anions or none in our tests, it missed measured formation enthalpies by 0.05 eV per atom and volumes by 1.5% on average. Its competing phases and elements may have used any of our builds. Put on one zero, their energies agreed within 0.13 meV per atom in nine of ten, but about one magnetic run in fifty ended in another state."}, "notes": ["A learned potential took the relaxation's first steps, and DFT finished it. No distortion of lower symmetry was looked for, except any that an order of spins or orbitals brings, so the crystal may be unstable against one.", "The hull is built from a list of measured and predicted phases of these elements, in the same method. Most of those were relaxed by a learned potential and then loosely by DFT, which in a few left the potential's cell as it was.", "In our tests the cohesive energies of 22 transition metals missed by 0.4 eV per atom on average, and a compound carries its elements' errors in proportion.", "The states at the Fermi level are averaged over about 0.1 eV.", "A label such as Zn1 counts that element's sites, in the structure's order.", "The formation energy is relative to fcc Pd (ferromagnetic in r²SCAN, unlike the real metal; the moments lower that metal by about 10 meV per Pd atom) and hcp Zn.", "Our list of phases has no other structure of this formula, so none was compared."], "structure": {"cell": {"a": 8.159, "c": 3.757}, "sites": [["Pd", "2a", 0, 0, 0], ["Zn", "8h", 0.3322, 0.3322, 0], ["Zn", "8i", 0.3346, 0, 0]], "relaxed_in": "r²SCAN", "before_relaxation": {"source": "a calculated one from the Open Quantum Materials Database", "space_group": "I4/mmm", "cell": {"a": 8.275, "c": 3.846}, "sites": [["Pd", "2a", 0, 0, 0], ["Zn", "8h", 0.3331, 0.3331, 0], ["Zn", "8i", 0.334, 0, 0]]}}, "values": {"formation_energy_eV_per_atom": -0.143, "energy_above_hull_meV_per_atom": 45, "cohesive_energy_eV_per_atom": 1.91, "band_gap_eV": 0.0, "states_at_fermi_level_per_eV_per_atom": 0.19, "unenhanced_sommerfeld_coefficient_mJ_per_K2_per_mol_of_atoms": 0.46, "density_g_per_cm3": 8.36, "volume_Å3_per_atom": 13.89, "magnetic_order": "none", "dimensions_of_bonding": 3, "is_polar": false, "nearest_neighbours_Å": {"Zn–Zn": 2.67, "Pd–Zn": 2.7}, "neighbours": {"Pd": "12 Zn (8 at 2.70 and 4 at 2.73 Å) [cuboctahedron]", "Zn1": "10 Zn at 2.67 to 2.74 Å and 2 Pd at 2.70 Å [cuboctahedron]", "Zn2": "11 Zn at 2.68 to 2.71 Å and 1 Pd at 2.73 Å [cuboctahedron]"}, "shortest_distances_of_other_pairs_Å": {"Pd–Pd": 3.76}, "lowest_mixture_of_other_formulas": [{"formula": "Pd2Zn11", "space_group": "I-43m", "share_of_atoms": 0.722, "formation_energy_eV_per_atom": -0.261, "structure_is_by_analogy": true}, {"formula": "Zn", "share_of_atoms": 0.278}], "energy_above_that_mixture_meV_per_atom": 45}, "notes_on_the_results": {"notes": ["The relaxed crystal is itself among the listed phases, one from OQMD.", "No lower state came from starting with parallel spins."]}, "run_times": {"relaxation_and_ground_state": ["The learned potential PET-MAD, first guess at the structure, which DFT may not use (9 atoms): 15 s on 4 vCPUs (AMD EPYC).", "r²SCAN single point, 5 runs (9 atoms): from 8 s (81 k-points, spin-polarised) to 13 s (320 k-points, spin-polarised, light settings) on 4 vCPUs (AMD EPYC), summing to 54 s.", "r²SCAN relaxation (9 atoms, 320 k-points, 5 steps): 13 s on 4 vCPUs (AMD EPYC).", "r²SCAN relaxation (9 atoms, 648 k-points, 5 steps): 11 s on 16 vCPUs (AMD EPYC).", "r²SCAN single point with band energies (9 atoms, 375 k-points, bands at 159 k-points): 23 s on 4 vCPUs (AMD EPYC).", "Together these used 9.9 vCPU-minutes."]}}